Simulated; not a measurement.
{"formula": "InPSe2S2", "space_group": "C2", "property": "second-order optical susceptibility", "method": {"name": "r²SCAN perturbation theory to third order, for the electrons at low frequency with the ions held, on the structure from r²SCAN+rVV10", "program": "The DFT code, with our own scripts for the figures over directions", "known_error": "In our tests on 17 crystals with gaps over 1.5 eV in r²SCAN, a main entry was typically 15% from the one measured with infrared light and at worst 3 times it, in NaNO₂, and small entries were far rougher."}, "notes": ["The response has local fields but no excitons, and keeps r²SCAN's own gap, which is about 2.1 eV on its k-mesh, though a mesh can miss the band edges.", "d is half of χ⁽²⁾, in Voigt's notation with x along a, y along b and z normal to both. Symmetry, and Kleinman's at low frequency, gives the entries that aren't listed, and all change sign in the inverted crystal.", "A powder's d is Kurtz and Perry's root mean square over orientations, which ignores phase matching. The largest d is a size, without its sign.", "The remaining notes are on the crystal's structure and ground state.", "The gap in r²SCAN+rVV10 is typically 20 to 30% too narrow, by our tests."], "values": {"powder_d_pm_per_V": 36.9, "largest_d_with_pump_and_harmonic_polarised_alike_pm_per_V": 53.8, "light_polarised_for_that_d": "at θ = 72° from z and φ = 142° from x", "d_pm_per_V": {"d16": 32.7, "d14": -31.0, "d23": -28.3, "d22": 5.46}, "refractive_indices_for_light_polarised": {"at θ = 57° from z and φ = 0° from x": 2.4, "at θ = 33° from z and φ = 180° from x": 2.443, "along b": 2.473}, "miller_ratio_pm_per_V": 0.305}, "structure": {"cell": {"a": 8.134, "b": 9.265, "c": 5.73, "beta": 133.88}, "sites": [["In", "2a", 0, 0, 0], ["P", "2b", 0, 0.2454, 0.5], ["Se", "4c", 0.1996, 0.3735, 0.4427], ["S", "4c", 0.2303, 0.1308, 0.9217]], "relaxed_in": "r²SCAN+rVV10", "starting_structure": "a calculated one from the Open Quantum Materials Database"}, "ground_state": {"method": "r²SCAN+rVV10", "program": "dft", "energy_above_hull_meV_per_atom": 26, "magnetic_order": "none"}, "notes_on_the_results": {"notes": ["Miller's ratio is the powder's d over the cube of the mean linear susceptibility. The run bounds its own numerical error at 0.08 pm/V in an entry of d."]}, "run_times": {"this_property": ["r²SCAN DFPT Raman tensors and χ⁽²⁾ with their ground state (6 atoms, 4×4×4 k-mesh, further k-points of its own for the field's response): 39 s on 16 vCPUs (AMD EPYC)."]}}